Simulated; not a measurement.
{"formula": "CaMg4Au2", "space_group": "P4_2/mnm", "property": "electric field gradients and quadrupole couplings", "method": {"name": "r²SCAN", "program": "dft", "known_error": "These runs use's own PAW data, which differ from the ground state's."}, "notes": ["The gradients are for atoms at rest. Vzz is the tensor's principal value of largest size. A coupling is the size of eQVzz/h, for the isotope's tabulated quadrupole moment Q (Stone, IAEA, INDC(NDS)-0833, 2021).", "Spin–orbit coupling is left out, which can move the gradients at and beside Au. In our tests it moved some heavy elements' by next to nothing, and Bi's in Bi₂Se₃ by over half."], "caution": "Some of these results are doubtful; see the notes after them.", "structure": {"cell": {"a": 8.31, "c": 4.445}, "sites": [["Ca", "2a", 0, 0, 0], ["Mg", "8i", 0.1627, 0.5882, 0], ["Au", "4f", 0.2777, 0.2777, 0]], "relaxed_in": "r²SCAN", "starting_structure": "a calculated one from the Alexandria database"}, "values": {"sites": {"Ca": {"Vzz_1e21_V_per_m2": 0.56, "asymmetry": 0.06, "isotope": "43Ca", "quadrupole_coupling_size_MHz": 0.548, "highest_NQR_line_MHz": 0.117}, "Mg": {"Vzz_1e21_V_per_m2": 1.22, "asymmetry": 0.54, "isotope": "25Mg", "quadrupole_coupling_size_MHz": 5.87, "highest_NQR_line_MHz": 1.67}, "Au": {"Vzz_1e21_V_per_m2": 13.5, "asymmetry": 0.11, "Vzz_axis": "at right angles to c", "isotope": "197Au", "quadrupole_coupling_size_MHz": 179, "highest_NQR_line_MHz": 89.6}}}, "ground_state": {"method": "r²SCAN", "program": "dft", "energy_above_hull_meV_per_atom": 19, "magnetic_order": "none"}, "notes_on_the_results": {"notes": ["Among the atoms of Au, Vzz lies along 2 different directions.", "By Löwdin's projections in the DFT code, Au's d orbitals hold 9.81 electrons, and dxy + dx²−y² − (dxz + dyz)/2 − dz² is 0.00, with z along the axis of Vzz. These counts move charge from anions to cations, so they compare only between sites with like neighbours, and to about 0.03 electron. A positive imbalance makes Vzz more positive, but uneven p orbitals, which aren't counted, often outweigh it.", "The gradient at Au is less sure than the known error says. Those of linear gold(I) were 11 to 38% too small, and those of square-planar gold(III) up to 1.9 mm/s off, most of all where the measured one is near zero.", "At Ca and Mg, a coarser mesh of k-points may change the gradient by up to a quarter, or by 0.04 × 10²¹ V/m² where it is small."]}, "run_times": {"this_property": ["r²SCAN single point with electric field gradients (14 atoms, 686 k-points): 1.7 min on 4 vCPUs (Intel Xeon).", "r²SCAN single point with electric field gradients on a coarser k-mesh as a check (14 atoms, 300 k-points): 31 s on 4 vCPUs (Intel Xeon).", "r²SCAN single point (14 atoms, 300 k-points): 50 s on 4 vCPUs (Intel Xeon).", "Together these used 12 vCPU-minutes."]}}